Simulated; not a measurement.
{"formula": "Ca2HgPb", "space_group": "Fm-3m", "property": "elastic stiffness", "method": {"name": "r²SCAN, from the stresses under strains of about 1% with the atoms relaxed, at 0 K", "program": "dft", "known_error": "In our tests of r²SCAN on semiconductors and insulators without moments, the bulk modulus was typically 6% from the measured one (167 crystals), and the shear modulus 4%, mostly too high (57). The strained cells have tetrahedra with Blöchl's correction."}, "notes": ["The constants are the independent ones, in Voigt's notation.", "The first three moduli are a polycrystal's, as Hill's means of Reuss's and Voigt's bounds, and they give the sound speeds and the Debye temperature. The hydrostatic bulk modulus is a single crystal's, in the limit of zero pressure. The minimum conductivity is Cahill's estimate of what vibrations alone would carry in the same solid fully disordered, at high temperature, and isn't the crystal's.", "An elastically stable crystal can still have unstable vibrations.", "The values leave out spin–orbit coupling.", "The remaining notes are on the crystal's structure and ground state.", "Without spin–orbit coupling, the gap in r²SCAN of a compound of Pb, Bi or Po can be far wider than the real one, as it is in PbTe and Bi₂Te₃.", "With spin–orbit coupling a gap in r²SCAN is usually too narrow, so it needn't be nearer the real one than the gap without."], "structure": {"cell": {"a": 7.698}, "sites": [["Ca", "8c", 0.25, 0.25, 0.25], ["Hg", "4a", 0, 0, 0], ["Pb", "4b", 0.5, 0.5, 0.5]], "relaxed_in": "r²SCAN", "starting_structure": "a calculated one from the Materials Project"}, "values": {"bulk_modulus_GPa": 38.3, "shear_modulus_GPa": 29.6, "young_modulus_GPa": 70.6, "poisson_ratio": 0.19, "elastically_stable": true, "elastic_constants_GPa": {"C11": 82.1, "C12": 16.5, "C44": 27.6}, "density_g_per_cm3": 7.11, "hydrostatic_bulk_modulus_GPa": 38.3, "bulk_modulus_bounds_GPa": [38.3, 38.3], "shear_modulus_bounds_GPa": [29.5, 29.7], "universal_anisotropy_index": 0.02, "bulk_over_shear_modulus": 1.29, "young_moduli_along_x_y_z_GPa": [76.6, 76.6, 76.6], "linear_compressibilities_along_x_y_z_per_TPa": [8.69, 8.69, 8.69], "longitudinal_sound_speed_km_per_s": 3.31, "transverse_sound_speed_km_per_s": 2.04, "mean_sound_speed_km_per_s": 2.25, "debye_temperature_K": 219, "minimum_lattice_thermal_conductivity_W_per_m_K": 0.44}, "ground_state": {"method": "r²SCAN", "program": "dft", "energy_above_hull_meV_per_atom": 0, "magnetic_order": "none"}, "run_times": {"this_property": ["r²SCAN relaxation in a fixed cell for the elastic constants, 2 runs (4 atoms, 14×14×14 k-mesh, 2 steps): 19 to 20 s each on 16 vCPUs (Intel Xeon)."]}}